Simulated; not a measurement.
{"formula": "Bi2MnTe4", "space_group": "R-3m", "property": "the optical frequencies, with the atoms that move in each", "method": {"name": "lattice dynamics at Γ, starting from the crystal as relaxed in vdW-DF-cx", "program": "VASP 6.6.1", "run_in": "vdW-DF-cx", "as_run": ["VASP calculated the vibrations at Γ from displacements in vdW-DF-cx, for the relaxed crystal, in its magnetic order and averaged over that order's domains."], "in_general": "The harmonic frequencies at the zone centre of the primitive cell are calculated in the ground state's own method and magnetic order, for a metal or an insulator. They leave out the longitudinal shift, anharmonicity and the rest of the zone, so they can't show that a crystal is stable. Against 15 or more crystals' measurements, r²SCAN's and HSE06's highest frequency was typically 2 or 3% off, more if soft. Our DFT code gives the force constants, or VASP the forces on displaced atoms, from which our own scripts take them. The scripts impose the crystal's symmetry and the acoustic sum rule, and find the modes."}, "structure": {"cell": {"a": 4.288, "c": 40.619}, "sites": [["Bi", "6c", 0, 0, 0.4227], ["Mn", "3a", 0, 0, 0], ["Te", "6c", 0, 0, 0.133], ["Te", "6c", 0, 0, 0.2966]], "relaxed_in": "vdW-DF-cx", "starting_structure": "a measured one from the Crystallography Open Database"}, "values": {"lowest_optical_vibration_at_Γ_in_cm⁻¹": 31, "highest_vibration_at_Γ_without_the_longitudinal_shift_in_cm⁻¹": 150}, "notes_on_the_results": {"notes": ["VASP calculated the vibrations at Γ from displacements in vdW-DF-cx, for the relaxed crystal, in its magnetic order and averaged over that order's domains.", "Optical vibrations at Γ in cm⁻¹, each with the element that has the largest share of its kinetic energy: 31 (×2, 69% Bi), 47 (53% Bi), 56 (×2, 56% Te), 78 (×2, 89% Te), 82 (81% Te), 95 (×2, 64% Te), 108 (×2, 80% Te), 113 (100% Te), 128 (55% Mn), 130 (×2, 69% Mn), 147 (53% Te), 150 (34% Te). In a polar crystal these are the transverse frequencies.", "Each element's frequency in cm⁻¹, if one of its atoms moved in every primitive cell, all in step, with the other atoms held, as a root mean square over sites and directions: Bi 77, Mn 120 and Te 91. The root mean square of all the frequencies at Γ, with the three acoustic ones as zero, is 92 cm⁻¹."]}, "run_times": {"this_calculation": ["VASP, vdW-DF-cx forces in one displaced cell for Γ phonons, 16 runs (14 atoms, 96 k-points, spin-polarised): 8.1 to 20 min each on 16 vCPUs, summing to 3.7 h."]}}